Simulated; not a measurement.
{"formula": "La2NiPtO6", "space_group": "C2/m", "property": "refractive index and optical absorption", "method": {"name": "r²SCAN+U by independent particles, moved to HSE06's gap, without excitons, local fields, phonons or spin–orbit coupling", "program": "dft", "known_error": "We have no test on magnets, and in our tests on 54 other crystals with direct gaps over 1.2 eV, it missed the refractive index measured below the gap by 3% on average."}, "notes": ["In a magnet one shift for all transitions is crude, and those within an ion's own shell, which colour many such crystals, are missing. If p, d or f levels of Pt form a band edge, spin–orbit coupling mixes them, which can brighten a weak or forbidden transition, though not one that parity forbids. r²SCAN+U misplaces the f levels of La, so the transitions from or to them are unreliable.", "The onsets share the error of HSE06's gap. In our tests on 44 magnetic insulators of 3d metals, HSE06 missed the measured gap, mostly an edge of absorption, by 0.7 eV on average, and was usually too wide.", "The remaining notes are on the crystal's structure and ground state.", "In our tests on oxides of divalent Mn or Ni, the gap in r²SCAN with a U was mostly too narrow, by up to 1.8 eV.", "r²SCAN+U can choose the wrong magnetic order, or give one to a crystal that really has none."], "structure": {"cell": {"a": 9.738, "b": 5.524, "c": 5.674, "beta": 125.54}, "sites": [["La", "4i", 0.2502, 0, 0.7606], ["Ni", "2a", 0, 0, 0], ["Pt", "2d", 0, 0.5, 0.5], ["O", "4i", 0.2525, 0, 0.3444], ["O", "8j", 0.0545, 0.2513, 0.803]], "relaxed_in": "r²SCAN+U (U = 2.4 eV on Ni)", "starting_structure": "a calculated one from the Open Quantum Materials Database"}, "values": {"refractive_index_at_long_wavelengths": 2.31, "electronic_permittivity": 5.35, "refractive_index_at_589_nm": 2.4, "refractive_index_at_589_nm_by_polarisation": {"along b": 2.37, "at 20° from a": 2.38, "at 15° from c": 2.44}, "birefringence_at_long_wavelengths": 0.062, "birefringence_at_589_nm": 0.07, "abbe_number": 21, "onset_of_direct_absorption_at_1_per_μm_eV": 3.76, "onset_above_band_gap_eV": 0.3, "onset_of_direct_absorption_at_10_per_μm_eV": 3.97, "direct_absorption_at_589_nm_per_μm": 0, "efficiency_of_an_ideal_solar_cell_0.5_μm_thick_by_direct_absorption_percent": 0.4}, "ground_state": {"method": "r²SCAN+U", "program": "dft", "energy_above_hull_meV_per_atom": 12, "magnetic_order": "antiferromagnetic"}, "notes_on_the_results": {"notes": ["Every transition is moved up by 1.26 eV, which makes the least direct gap 3.55 eV, as in HSE06. The band gap in HSE06 is 3.47 eV, and without phonons nothing is absorbed between the two.", "The transition across r²SCAN+U's least direct gap is forbidden or nearly so: its Kane energy 2|p|²/m is under 0.01 eV. The first transition at that point whose mean Kane energy is 1 eV or more lies 1.95 eV higher.", "The polarisations' onsets lie close together: their spread, from where one reaches 1 per μm to where all do, is 0.07 eV.", "Up to 11 eV, the mean ε₂, smoothed by 0.1 eV, has peaks of 5.9 at 5.3 eV, 5.3 at 8.0 eV and 5.6 at 9.5 eV.", "The remaining notes are on the crystal's structure and ground state.", "The crystal lies 12 meV per atom above another structure of this formula, one built by analogy with a form of Pr₂NiPtO₆, in space group P2_1/c."]}, "run_times": {"this_property": ["HSE06 single point with band energies (20 atoms, 30 k-points, bands at 7 k-points, spin-polarised): 48 s on 16 vCPUs (AMD EPYC).", "r²SCAN+U single point with independent-particle optics (20 atoms, 192 k-points, 218 bands, k·p interpolation between the k-points, spin-polarised): 1.7 min on 16 vCPUs (AMD EPYC).", "r²SCAN+U single point with independent-particle optics (20 atoms, 192 k-points, 1 k-point for the optics, 96 empty bands, spin-polarised): 67 s on 16 vCPUs (AMD EPYC).", "Together these used 58 vCPU-minutes."]}}